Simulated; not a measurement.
{"formula": "In3GaAs4", "space_group": "P-43m", "property": "point defect", "of": {"defect": "As on Ga's site"}, "method": {"name": "HSE06 supercell at one k-point, with the atoms held where r²SCAN+rVV10 left them after a search in PBEsol, and corrected for its size", "program": "VASP 6.6.1, with our DFT code for the band gap and the permittivities, our DFT code for the step to the valence-band top, and pydefect 0.10.1 for the correction", "known_error": "This sort of defect wasn't checked systematically, but donors' levels deeper than 0.1 eV were 0.3 eV from measured ones on average, and anion vacancies' 0.5 eV. Any check of this hybrid's levels against measurement, here or in the notes, used r²SCAN's step from the supercell's highest filled level to the valence-band top. None was repeated with the hybrid's own step, which is used here. That step is calculated in our DFT code, and is taken to be the same in VASP."}, "notes": ["Charges from +2 to −2 were calculated, in a supercell of 48 atoms whose images lie 10.3 Å apart. There, at one mean-value k-point, away from Γ, VASP relaxed 15 defect structures with PBEsol, and then, with r²SCAN+rVV10, the best at each charge that the defect held. A relaxation stops, often at its first step in the second functional, once it is predicted to gain under 4 meV more in the first or 8 meV in the second, and that gain is counted. One that runs out of steps may have up to 50 meV left. The size correction (after Kumagai and Oba) uses a static permittivity of 14.5, from our DFT code's perturbation theory with r²SCAN. That functional gives this crystal a direct gap of only 0.28 eV, so the permittivity is a rough one, from a coarse k-mesh that avoids the points of high symmetry.", "Only the nearest neighbours are listed, so longer bonds may be left out."], "caution": "Some of these results are doubtful; see the notes after them.", "structure": {"cell": {"a": 5.973}, "sites": [["In", "3c", 0, 0.5, 0.5], ["Ga", "1a", 0, 0, 0], ["As", "4e", 0.2395, 0.2395, 0.2395]], "relaxed_in": "r²SCAN+rVV10", "starting_structure": "an ordered model of a disordered alloy, made by putting other elements into a structure from the Materials Project or the Crystallography Open Database and relaxing it with the learned potential PET-OMat"}, "values": {"host_band_gap_eV": 0.58, "stable_charges": [2, 1, 0], "further_charges_may_be_stable": true, "transition_levels": [{"charges": "+2/+1", "above_valence_band_eV": 0.35, "below_conduction_band_eV": 0.23}, {"charges": "+1/0", "above_valence_band_eV": null, "below_conduction_band_eV": null}]}, "ground_state": {"method": "r²SCAN+rVV10", "program": "our DFT code", "energy_above_hull_meV_per_atom": 15, "magnetic_order": "none"}, "notes_on_the_results": {"notes": ["VASP then ran HSE06 on three of the defect's structures and on the perfect cell, with the atoms held. Those are the states that were stable in r²SCAN or might become so, and the hybrid hasn't tested any other charge. The valence-band top is the perfect cell's highest level, moved by HSE06's own step from its k-point to the true top, and the gap of 0.6 eV is HSE06's by our DFT code. The step from the perfect cell's highest filled level to the valence-band top is 0.61 eV, by two HSE06 runs in our DFT code on r²SCAN+rVV10's structures: the perfect supercell at its one k-point, and the crystal's own cell on a k-mesh. Having only one k-point shifts that level, usually downwards through the exact exchange, and counting the step from it cancels that error.", "As the Fermi level rises through the gap, the defect's charge goes from +2 to +1, then 0. (+2/+1) lies 0.35 eV above the valence-band top and 0.23 eV below the conduction-band bottom. (+1/0) isn't settled: at a charge of 0, a further electron may well be held like the one before it, but this method can't show by how much. It isn't known whether the defect can turn negative.", "Counting from the valence-band top, the study from r²SCAN+rVV10's energies, in the same gap, has (+2/+1) at 0.21 eV; (+1/0) at 0.55 eV.", "At a charge of +2, it has 4 As at 2.48 Å, where Ga had 4 As at 2.48 Å. At a charge of +1, with one unpaired electron and 74% of the atoms' spin on five As, it has 4 As at 2.55 Å, where Ga had 4 As at 2.48 Å.", "These further numbers aren't settled. By HSE06's own states, at +2, +1 and 0, (+1/0) lies 0.08 eV inside the conduction band.", "The remaining notes are on the crystal's structure and ground state.", "In r²SCAN+rVV10, a gap as narrow as this crystal's is often half the real one, or less."]}, "run_times": {"this_property": ["Our DFT code, r²SCAN single point, 2 runs (8 atoms): 9 s (54 k-points) and 15 s (256 k-points) on 4 vCPUs (Intel Xeon).", "Our DFT code, r²SCAN single point with band energies, 4 runs (8 atoms): from 9 s (5×5×5 k-mesh, bands at 4 k-points) to 16 s (108 k-points, bands at 51 k-points) on 4 vCPUs, summing to 47 s.", "Our DFT code, HSE06 single point with band energies, 2 runs (8 atoms, 5×5×5 k-mesh): 37 s (bands at 1 k-point) and 44 s (bands at 3 k-points) on 16 vCPUs (AMD EPYC).", "Our DFT code, r²SCAN DFPT permittivity and Born charges with their ground state (8 atoms, 54 k-points): 3.3 min on 4 vCPUs (Intel Xeon).", "Our DFT code, r²SCAN DFPT Γ-point phonons with their ground state (8 atoms, 54 k-points): 17 min on 4 vCPUs (Intel Xeon).", "pydefect, finite-size charge corrections, 16 runs: 2 to 3 s each on 4 vCPUs (Intel Xeon), summing to 33 s.", "Our DFT code, HSE06 single point of the perfect supercell for the step to the valence-band top (48 atoms, 1 k-point): 11 s on 16 vCPUs (Intel Xeon).", "Our DFT code, HSE06 single point with band edges for the step to the valence-band top (8 atoms, 125 k-points): 9 s on 16 vCPUs (Intel Xeon).", "Its runs, timed or not, include those on the perfect crystal, and the semilocal search for the defect's structures."]}}